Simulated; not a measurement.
{"formula": "Sr2LaSe3", "space_group": "P-3m1", "property": "plasma frequency and Fermi velocity", "method": {"name": "r²SCAN+rVV10", "program": "The DFT code and BoltzTraP2 26.3.1", "known_error": "In our tests on 28 metals, its plasma frequencies missed the measured ones by 13% in the median and were mostly too high, most of all in the magnets Fe and FeSn, at 1.7 and 2.6 times the measured."}, "notes": ["BoltzTraP2 interpolated the bands from 303 irreducible k-points. The sums over the Fermi surface are at 300 K, without spin–orbit coupling. The plasma frequency is Drude's, unscreened. All electrons are taken to have one mean free path λ, which isn't calculated. Correlations that make electrons heavier are left out."], "values": {"plasma_frequency_eV": 2.8, "rms_fermi_velocity_1e5_m_per_s": 5.55, "resistivity_times_mean_free_path_1e-16_ohm_m2": 35.2, "lowest_plasma_frequency_eV": 1.29, "highest_plasma_frequency_eV": 3.31, "resistivity_times_mean_free_path_along_best_axis_1e-16_ohm_m2": 25.3, "resistivity_times_mean_free_path_along_worst_axis_1e-16_ohm_m2": 160}, "structure": {"cell": {"a": 4.342, "c": 10.802}, "sites": [["Sr", "2d", "1/3", "2/3", 0.3329], ["La", "1a", 0, 0, 0], ["Se", "1b", 0, 0, 0.5], ["Se", "2d", "1/3", "2/3", 0.8361]], "relaxed_in": "r²SCAN+rVV10", "starting_structure": "a calculated one from the Open Quantum Materials Database"}, "ground_state": {"method": "r²SCAN+rVV10", "program": "dft", "energy_above_hull_meV_per_atom": 34, "magnetic_order": "none"}, "notes_on_the_results": {"notes": ["The plasma frequency is 3.31 eV in the ab plane and 1.29 along c, with a root mean square of 2.80. On their own k-mesh, these sums have 0.29 states per eV and atom at the Fermi level.", "The resistivity times λ is 25.3 × 10⁻¹⁶ Ω m² in the ab plane and 160 along c, with a harmonic mean of 35.2."]}, "run_times": {"this_property": ["r²SCAN+rVV10 single point with band energies (6 atoms, 243 k-points, bands at 60 k-points): 11 s on 4 vCPUs (AMD EPYC).", "r²SCAN+rVV10 single point with band energies, 4 runs (6 atoms, 243 k-points): from 9 s (bands at 320 k-points) to 12 s (bands at 119 k-points) on 16 vCPUs (AMD EPYC), summing to 41 s.", "BoltzTraP2, band interpolation and Boltzmann transport, 3 runs (6 atoms, 2 bands): from 3 s (60 irreducible k-points) to 3 s (303 irreducible k-points) on 4 vCPUs (AMD EPYC), summing to 9 s.", "Together these used 12 vCPU-minutes."]}}